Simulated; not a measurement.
{"material": "perovskite SrTiO₃ with 1 Zn for Ti and 2 La for Sr in 8 formula units, in the lowest arrangement found, stress-free", "wanted": "its permittivity, soft modes and gap, as a capacitor's dielectric", "series": ["perovskite SrTiO₃ with 1 M for Ti and 2 La for Sr in 8 formula units, in the lowest arrangement found, stress-free: M changes", "perovskite SrTiO₃ with 1 Zn for Ti in 8 formula units, made neutral, in the lowest arrangement found, stress-free: what makes it neutral changes", "perovskite SrTiO₃ with n times 1 Zn for Ti and 2 La for Sr, in the lowest arrangement found, stress-free: the share changes", "perovskite ATiO₃ with 1 Zn for Ti and 2 La for A in 8 formula units, in the lowest arrangement found, stress-free: A changes", "perovskite SrMO₃ with 1 Zn for M and 2 La for Sr in 8 formula units, in the lowest arrangement found, stress-free: M changes"], "method": "Plane-wave PAW DFT in VASP 6.6.1 (a patched build, r10), at 0 K and without spin, in a neutral periodic cell, Sr₆La₂Ti₇ZnO₂₄. It has a cutoff of 600 eV, mostly the GW potentials, a correction for Pulay stress, and 8 k-points, moved a quarter of a step off Γ. The learned potential PET-MAD relaxed all 3 distinct arrangements of the added and missing atoms. It then searched for distortions from 40 shaken starts, and PBEsol relaxed its lowest 3 minima and went on from the lowest. As the cell repeats, its added La and Zn atoms form endless rows of sites under 4 Å apart. Each functional relaxed the atoms and the lattice itself, and went on downhill wherever a vibration at Γ was unstable, alone or with a strain, whose stiffness was taken from the learned potential. So only distortions with this cell's period were tried. Force constants are by central differences: along all 117 directions in PBEsol, and along the soft and polar ones (26 in r²SCAN+rVV10 and 26 in the LDA) in the others, with PBEsol's between the rest. Optical permittivities and Born charges are by perturbation theory, which VASP doesn't have for meta-GGAs. So each permittivity that is labelled r²SCAN+rVV10 has that functional's structure and forces, but PBEsol's optical part and Born charges on that structure. For fields of 1 MV/cm, the atoms are relaxed at fixed strain under the field's forces on their zero-field Born charges, with the symmetry that the field leaves. Gaps are on a finer mesh through Γ. A hybrid's is for the r²SCAN+rVV10 structure, as PBEsol's gap there plus the hybrid's change from it on a coarse mesh. The dielectric-dependent hybrid is PBE0 with its share of exact exchange set to 1 over PBEsol's mean optical permittivity there. In r²SCAN+rVV10 the force on an atom of Zn has a numerical ripple as it crosses the real-space grid. That was measured by sliding the whole crystal rigidly, at one k-point, and taken off the force constants, though some of it remains in the structure and in the values in a field. ", "definitions": "Permittivities are relative and at fixed strain, for one domain with classical ions at 0 K, and have no part from moving walls, hopping defects or carriers. a, b and c are the conventional axes of the ideal perovskite structure, as this cell deforms them. Where it shears them, values along a, b and c are along the three perpendicular directions that lie nearest to them. A mean is a third of the trace. A numerical range is for every force constant being 0.1 eV/Å² stiffer or softer, and a permittivity is given as over a value where a direction that carries a dipole is too flat to resolve. The permittivity between two fields is the change in electric displacement over the change in field, each applied to the relaxed cell. An axis's soft mode is the lowest transverse vibration that gives at least a tenth of the ions' permittivity along it, or else the one that gives most. Where several give about a tenth, a slight change in the forces can change which that is. A negative frequency is an imaginary one. A polar distortion is one that allows a polarisation which the ions on their ideal sites wouldn't, and may be only a dopant's off-centring. Shifts are from the nearest ideal sites, less the anions' mean shift. Their polarisation has no part from the electrons, and includes that of the atoms that move around a dopant or vacancy, which isn't ferroelectricity. Space groups hold within 0.012 Å, and coordinations are Hoppe's effective ones. A cell's framework is the bonds of the cations on Ti's sites, up to 1.3 times each one's mean length. The cell counts as its phase while it keeps most of the ideal framework's bonds, gains few others, and keeps roughly its shape, so it may be tilted, distorted, or rebuilt around a dopant.", "known_errors": ["Against measurements, where the first method is judged by marks that were set beforehand. In these checks alone, a cell with any polar distortion counts as having a 1/ε of 0, since none of the measured crystals is ferroelectric.", "1/ε of titanates and KTaO₃ at room temperature, in r²SCAN+rVV10, PBEsol and the LDA: 5 values are off by a mean 46%, 61% and 32%, or with signs −43%, −61% and −12% (mark 20%). That misses. Scored again afterwards, with each polar cell's own permittivity: 5 values are off by a mean 36%, 42% and 32%, or with signs −33%, −41% and −12%.", "1/ε of rutile, titanates and BaZrO₃ under 50 K, in r²SCAN+rVV10, PBEsol and the LDA: 6 values are off by a mean 32%, 49% and 31%, or with signs −27%, −49% and −2.7% (mark 20%). That misses.", "1/ε between undoped oxides or their axes, in r²SCAN+rVV10, PBEsol and the LDA: 20 changes are off by 23%, 24% and 26% of their mean size (mark 50%); the sign is right in 20, 20 and 20 of 20 (mark 80%). That passes. Scored again afterwards, with each polar cell's own permittivity: 20 changes are off by 24%, 26% and 26% of their mean size; the sign is right in 20, 19 and 20 of 20.", "1/ε with doping or alloying, in rutile, perovskites and MgO, where Al in rutile has only a sign, in r²SCAN+rVV10, PBEsol and the LDA: 7 changes are off by 132%, 122% and 136% of their mean size (mark 50%); the sign is right in 8, 5 and 7 of 10 (mark 80%). That misses. Scored again afterwards, with each polar cell's own permittivity: 7 changes are off by 62%, 72% and 63% of their mean size; the sign is right in 8, 6 and 7 of 10.", "Whether a crystal, alloy or strained film is ferroelectric when cold, in r²SCAN+rVV10, PBEsol and the LDA: it's right in 17, 15 and 17 of 19 (mark 80%). That passes.", "SrTiO₃'s permittivity between ±1 MV/cm at room temperature, from a fit that is probably extrapolated, and which of two directions in rutile a field lowers more, in r²SCAN+rVV10, PBEsol and the LDA: 1 value is off by 39%, 54% and 17%, or with signs 39%, 54% and 17% (mark 30%); the sign is right in 1, 1 and 1 of 1 (mark 100%). That misses.", "Undoped oxides' soft modes at room temperature, in r²SCAN+rVV10, PBEsol and the LDA: 11 values are off by a mean 17%, 27% and 15%, or with signs −14%, −27% and −9% (mark 15%). That misses.", "Undoped oxides' lattice constants at room temperature, in r²SCAN+rVV10, PBEsol and the LDA: 12 values are off by a mean 0.2%, 0.3% and 1.2%, or with signs −0.2%, −0.3% and −1.2% (mark 0.5%). That passes.", "Undoped oxides' optical permittivity, which for the first method is PBEsol's on its structure, in r²SCAN+rVV10, PBEsol and the LDA: 7 values are off by a mean 15%, 16% and 15%, or with signs 15%, 16% and 15% (mark 10%). That misses.", "Undoped oxides' gaps, mostly optical ones, in HSE06, the dielectric-dependent hybrid, r²SCAN+rVV10, PBEsol and the LDA: 18 values are off by a mean 8%, 6%, 29%, 42% and 40%, or with signs −2.6%, 3.0%, −29%, −42% and −40% (mark 10%); 11 changes are off by 38%, 20%, 38%, 48% and 43% of their mean size (mark 50%); the sign is right in 10, 11, 10, 9 and 10 of 11 (mark 80%). That passes.", "Undoped SrTiO₃ is slightly ferroelectric here in r²SCAN+rVV10 and PBEsol, but not in the LDA, so a change that undoes this can raise its permittivity. The real crystal isn't polar even when cold, because of its ions' quantum motion, which is left out here.", "A ferroelectric cell's permittivity is that of one frozen domain. So a dopant or strain that makes it more polar can lower it here, and yet raise it at room temperature, by bringing the Curie point nearer. No such permittivity has a check against measurements.", "A finer k-mesh moved a soft mode's force constant by up to 0.1 eV/Å² in rutile, anatase and SrTiO₃, which is about 3% of a permittivity of 100, and 30% of one of 1,000. Equivalent axes can differ by as much. Four cases were repeated whole on finer meshes, which moved their gaps by under 1%.", "In the first 63 repeats in Quantum ESPRESSO, with other potentials, PBEsol's 1/ε differed by a median 3%. Soft crystals differed more: KTaO₃'s permittivity was about 330 here and 2,500 there, and BaO's 109 and 75.", "A doped cell is one arrangement, and not an average over them. So the arrangement, and the cell's shape, can decide the sign of a change, and of a trend with the share.", "The learned potential slightly favours polar forms. Of the first 135 cells that were searched again from another seed, two ended lower, by 1 and 4 meV per formula unit. "], "doubts": ["Some of these results are doubtful; see the notes after them."], "static_permittivity_along_a_b_c": {"r²SCAN+rVV10": [119, 124, 202], "PBEsol": [108, 101, 145], "LDA": [123, 121, 187]}, "mean_static_permittivity": {"r²SCAN+rVV10": 148, "PBEsol": 118, "LDA": 144}, "principal_static_permittivities": {"r²SCAN+rVV10": [104, 136, 204], "PBEsol": [87.9, 117, 150], "LDA": [111, 130, 191]}, "optical_permittivity_along_a_b_c": {"PBEsol on the r²SCAN+rVV10 structure": [5.9, 5.93, 5.97], "PBEsol": [5.87, 5.87, 5.93], "LDA": [5.97, 5.99, 6.03]}, "along c (the most polarisable axis in PBEsol)": {"static_permittivity's_numerical_range": {"r²SCAN+rVV10": [183, 232], "PBEsol": [134, 161], "LDA": [172, 208]}, "permittivity_between_fields_of_±1_MV_per_cm": {"r²SCAN+rVV10": 179, "PBEsol": 182, "LDA": 151}, "polarisation_gained_in_each_field_uC_per_cm2": {"r²SCAN+rVV10": [10.28, 21.2], "PBEsol": [8.36, 23.71], "LDA": [9.8, 16.76]}, "energy_stored_in_each_field_J_per_cm3": {"r²SCAN+rVV10": [4.48, 7.16], "PBEsol": [3.69, 9.77], "LDA": [4.22, 7.59]}}, "soft_mode_along_a_b_c_per_cm": {"r²SCAN+rVV10": [120, 33, 91], "PBEsol": [129, 63, 95], "LDA": [113, 44, 86]}, "its_share_of_the_ions'_permittivity": {"r²SCAN+rVV10": [0.11, 0.19, 0.6], "PBEsol": [0.23, 0.11, 0.19], "LDA": [0.19, 0.12, 0.14]}, "the_cell's_lowest_and_highest_optical_vibration_per_cm": {"PBEsol": [51, 796]}, "gap_eV": {"r²SCAN+rVV10": 1.94, "PBEsol": 1.68, "LDA": 1.43, "HSE06": 3.23, "dielectric-dependent hybrid": 3.19}, "dielectric-dependent_hybrid's_share_of_exact_exchange": 0.168, "space_group": {"r²SCAN+rVV10": "P1, with a polar distortion", "PBEsol": "P1, with a polar distortion", "LDA": "P1, with a polar distortion"}, "a_b_c_A": {"r²SCAN+rVV10": [3.899, 3.927, 3.901], "PBEsol": [3.894, 3.913, 3.902], "LDA": [3.854, 3.878, 3.862]}, "angles_deg": {"r²SCAN+rVV10": [89.8, 90.0, 89.9], "PBEsol": [89.8, 90.0, 89.9], "LDA": [89.7, 90.0, 89.9]}, "volume_per_formula_unit_A3": {"r²SCAN+rVV10": 59.73, "PBEsol": 59.45, "LDA": 57.73}, "mean_polar_shift_of_Ti_along_a_b_c_A": {"r²SCAN+rVV10": [-0.041, -0.047, 0.029], "PBEsol": [-0.048, -0.057, 0.043], "LDA": [-0.029, -0.038, 0.02]}, "polarisation_of_the_ions'_shifts_by_formal_charges_uC_per_cm2": {"r²SCAN+rVV10": 10.6, "PBEsol": 13.5, "LDA": 8.7}, "mean_angle_at_the_anions_that_join_octahedra_deg": {"r²SCAN+rVV10": 166.9, "PBEsol": 164.7, "LDA": 165.1}, "what_explains_them_in_r²SCAN+rVV10": {"by_element": {"Sr": {"mean_bond_A": 2.729, "shortest_bond_A": 2.513, "coordination": 10.7, "largest_shift_A": 0.1, "mean_PBEsol_born_charge_along_a_b_c_e": [2.58, 2.66, 2.55]}, "La": {"mean_bond_A": 2.643, "shortest_bond_A": 2.449, "coordination": 10.1, "largest_shift_A": 0.16, "mean_PBEsol_born_charge_along_a_b_c_e": [4.01, 4.21, 4.4]}, "Ti": {"mean_bond_A": 1.946, "shortest_bond_A": 1.858, "coordination": 5.8, "largest_shift_A": 0.09, "mean_PBEsol_born_charge_along_a_b_c_e": [6.51, 6.51, 6.59]}, "Zn": {"mean_bond_A": 2.05, "shortest_bond_A": 2.024, "coordination": 6.0, "largest_shift_A": 0.05, "mean_PBEsol_born_charge_along_a_b_c_e": [2.85, 2.79, 2.81]}, "O": {"largest_shift_A": 0.32, "mean_PBEsol_born_charge_along_a_b_c_e": [-3.0, -3.03, -3.04]}}, "framework's_bonds": {"ideal": 48, "lost": 0, "new": 0}, "valence_edge": {"over_the_mean_potential_at_the_oxygen_cores_eV": 122.71, "elements'_shares": {"O": 0.71, "Zn": 0.24, "Ti": 0.05}}, "conduction_edge": {"over_the_mean_potential_at_the_oxygen_cores_eV": 124.65, "elements'_shares": {"Ti": 0.92, "O": 0.05}}}, "changes": {"from": "perovskite SrTiO₃, stress-free", "1000 over the mean static permittivity": {"r²SCAN+rVV10": 5.2, "PBEsol": 5.4, "LDA": 5.5, "methods_agree_on_the_sign": "yes"}, "the permittivity between fields of ±1 MV/cm along the most polarisable axis": {"r²SCAN+rVV10": -60.0, "PBEsol": -85.0, "LDA": -44.0, "methods_agree_on_the_sign": "yes"}, "the gap, in eV": {"r²SCAN+rVV10": -0.44, "PBEsol": -0.44, "LDA": -0.55, "HSE06": -0.26, "dielectric-dependent hybrid": -0.23, "methods_agree_on_the_sign": "yes"}}, "r²SCAN+rVV10_structure": {"cell_A": [[7.798, 0.009, -0.003], [0.009, 7.854, 0.017], [-0.003, 0.017, 7.803]], "fractional_positions": {"Sr": "0.9932 0.9995 0.9981; 0.9940 0.0006 0.5086; 0.5032 0.0022 0.9939; 0.5037 0.0075 0.5059; 0.5022 0.4953 0.9962; 0.5019 0.4951 0.5026", "La": "0.9917 0.4895 0.9976; 0.9915 0.4897 0.5112", "Ti": "0.2489 0.2420 0.2531; 0.2521 0.2447 0.7527; 0.2471 0.7435 0.2523; 0.2469 0.7494 0.7552; 0.7449 0.2431 0.2508; 0.7431 0.7471 0.2514; 0.7431 0.7529 0.7513", "Zn": "0.7472 0.2475 0.7510", "O": "0.2183 0.2482 0.0010; 0.0039 0.2797 0.2754; 0.2308 0.0025 0.2572; 0.2732 0.2631 0.4959; 0.0108 0.2462 0.7192; 0.2637 0.9991 0.7403; 0.2796 0.7585 0.9986; 0.0028 0.7283 0.2161; 0.2676 0.5036 0.2386; 0.2177 0.7374 0.4977; 0.0046 0.7623 0.7786; 0.2281 0.5035 0.7584; 0.7847 0.2558 0.0105; 0.4991 0.2343 0.2233; 0.7701 0.9999 0.2538; 0.7320 0.2621 0.4887; 0.4892 0.2661 0.7729; 0.7391 0.9894 0.7436; 0.7256 0.7524 0.0012; 0.5016 0.7690 0.2786; 0.7381 0.5049 0.2445; 0.7847 0.7402 0.4971; 0.4998 0.7332 0.7219; 0.7797 0.5108 0.7552"}}, "notes_on_the_results": {"doubts": ["In r²SCAN+rVV10 and PBEsol a field of 1 MV/cm seems to switch the cell to another polarisation or form, which may even lie slightly lower, so the permittivity between the fields includes that jump, and may not be reversible.", "In r²SCAN+rVV10, PBEsol and the LDA the cell is polar, so its permittivity may be a frozen ferroelectric's, and far from that at room temperature."]}, "run_times": ["a search with the learned potential PET-MAD (40 atoms): 345 s on 16 vCPUs (AMD EPYC).", "PBEsol relaxation in VASP, 4 runs (40 atoms): 313 to 530 s each on 32 vCPUs (AMD EPYC, Intel Xeon).", "PBEsol forces on displaced atoms in VASP, 13 runs (40 atoms): 1,390 to 2,557 s each on 32 vCPUs (AMD EPYC, Intel Xeon).", "r²SCAN+rVV10 relaxation in VASP, 4 runs (40 atoms): 1,035 to 1,989 s each on 32 vCPUs (AMD EPYC, Intel Xeon).", "PBEsol permittivity and Born charges by perturbation theory in VASP, 2 runs (40 atoms): 1,458 to 2,439 s each on 32 vCPUs (AMD EPYC).", "r²SCAN+rVV10 forces on displaced atoms in VASP, 12 runs (40 atoms): 997 to 1,624 s each on 32 vCPUs (AMD EPYC, Intel Xeon).", "r²SCAN+rVV10 forces on a crystal that slides across the grid in VASP, 2 runs (40 atoms): 1,419 to 2,424 s each on 16 vCPUs (AMD EPYC, Intel Xeon).", "r²SCAN+rVV10 relaxation under constant forces in VASP, 7 runs (40 atoms): 463 to 2,205 s each on 32 vCPUs (AMD EPYC, Intel Xeon).", "a relaxation under constant forces in VASP, with no result as it passed its time limit: 7,204 s on 32 vCPUs (Intel Xeon).", "r²SCAN+rVV10 levels on a fine mesh in VASP (40 atoms): 958 s on 32 vCPUs (AMD EPYC).", "PBEsol relaxation under constant forces in VASP, 2 runs (40 atoms): 440 to 1,148 s each on 32 vCPUs (AMD EPYC, Intel Xeon).", "PBEsol levels on a fine mesh in VASP, 2 runs (40 atoms): 560 to 620 s each on 32 vCPUs (AMD EPYC, Intel Xeon).", "LDA relaxation in VASP (40 atoms): 541 s on 32 vCPUs (AMD EPYC).", "LDA forces on displaced atoms in VASP, 6 runs (40 atoms): 321 to 1,425 s each on 32 vCPUs (AMD EPYC, Intel Xeon).", "LDA permittivity and Born charges by perturbation theory in VASP (40 atoms): 1,667 s on 32 vCPUs (AMD EPYC).", "LDA relaxation under constant forces in VASP, 2 runs (40 atoms): 578 to 1,006 s each on 32 vCPUs (Intel Xeon).", "LDA levels on a fine mesh in VASP (40 atoms): 798 s on 32 vCPUs (AMD EPYC).", "HSE06 single point in VASP (40 atoms): 1,376 s on 32 vCPUs (AMD EPYC).", "dielectric-dependent hybrid single point in VASP (40 atoms): 914 s on 32 vCPUs (Intel Xeon)."]}